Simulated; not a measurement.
{"formula": "NaYTe4O10", "space_group": "P4_2/nbc", "property": "the band gap in LAK, TASK, mTASK or HLE17, semilocal stand-ins for a hybrid", "method": {"name": "a meta-GGA made for gaps, starting from the crystal as relaxed in r²SCAN", "program": "VASP 6.6.1", "settings": {"functional": "TASK"}, "run_in": "TASK", "in_general": "Each meta-GGA is self-consistent on the ground state's structure and magnetic order, without spin–orbit coupling. Against measured gaps, our mean signed errors for s–p semiconductors and for insulators over 4.5 eV were: TASK +0.1 and −0.5 eV, mTASK +0.4 and +0.5, LAK −0.2 and −2.4, HLE17 −0.3 and −1.7, and r²SCAN −0.6 and −2.5. All were low for oxides with empty d shells, and TASK averaged −0.7 in oxides and fluorides. VASP gives the levels, and our own scripts find the band edges. Any check in GPAW calls Libxc through a wrapper of our own for LAK and HLE17, and makes some of its PAW files afresh."}, "structure": {"origin_choice": 2, "cell": {"a": 8.987, "c": 13.429}, "sites": [["Na", "4c", 0.25, 0.25, 0.25], ["Y", "4a", 0.25, 0.25, 0], ["Te", "16k", 0.0343, 0.5574, 0.1208], ["O", "8j", 0.5473, 0.5473, 0.25], ["O", "16k", 0.0299, 0.1245, 0.9477], ["O", "16k", 0.0936, 0.1695, 0.3716]], "relaxed_in": "r²SCAN", "starting_structure": "a measured one from the Crystallography Open Database"}, "values": {"band_gap_in_TASK_in_eV": 4.48, "excess_of_the_least_direct_gap_over_the_band_gap_in_TASK_in_eV": 0.02}, "notes_on_the_results": {"notes": ["Band gap in TASK, by VASP, on the structure that r²SCAN gave: 4.48 eV, indirect, from a point near k = (0, 0, 0.33) to Γ. At their nearest, the two edges' k-points lie 0.16 Å⁻¹ apart. The least direct gap is 4.50 eV, at Γ. Here k is in the reciprocal axes of the conventional cell.", "Band gap in r²SCAN itself, by our DFT code in the ground state: 3.74 eV, direct, at Γ."]}, "run_times": {"this_calculation": ["VASP, TASK ground state and band-edge search (64 atoms, 8 k-points): 94 min on 16 vCPUs (AMD EPYC)."]}}